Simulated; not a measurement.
{"formula": "La2RhIr3Sb4", "space_group": "P-4m2", "property": "Mössbauer parameters", "of": {"nucleus": "193Ir"}, "method": {"name": "r²SCAN", "program": "dft", "known_error": "These runs use the DFT code's usual PAW data, as the ground state did."}, "notes": ["The hyperfine field rests on the calculated magnetic order, leaves out its orbital and dipolar parts, which can be as large, and isn't given as a value. It has hardly been tested at this nucleus, and may be several times off.", "Spin–orbit coupling is left out, which can move the gradients at and beside Ir and Sb. In our tests it moved some heavy elements' by next to nothing, and Bi's in Bi₂Se₃ by over half.", "The gradients are those of the magnetic state, whose order, uneven filling of the orbitals or slight distortion can give a site a gradient or an asymmetry that the structure's symmetry forbids.", "The remaining notes are on the crystal's structure and ground state.", "The magnetic orders were compared without spin–orbit coupling, which is strong on Rh, and can change which is lowest."], "caution": "Some of these results are doubtful; see the notes after them.", "structure": {"cell": {"a": 4.585, "c": 10.428}, "sites": [["La", "2g", 0, 0.5, 0.2478], ["Rh", "1a", 0, 0, 0], ["Ir", "1b", 0.5, 0.5, 0], ["Ir", "2g", 0, 0.5, 0.6202], ["Sb", "1c", 0.5, 0.5, 0.5], ["Sb", "1d", 0, 0, 0.5], ["Sb", "2g", 0, 0.5, 0.8695]], "relaxed_in": "r²SCAN", "starting_structure": "a calculated one from the Alexandria database"}, "values": {"sites": {"Ir1": {"isomer_shift_mm_per_s": -0.96, "quadrupole_splitting_mm_per_s": -2.3, "Vzz_1e21_V_per_m2": -14.9, "asymmetry": 0, "Vzz_axis": "along c", "contact_hyperfine_field_T": null}, "Ir2": {"isomer_shift_mm_per_s": -0.02, "quadrupole_splitting_mm_per_s": -0.75, "Vzz_1e21_V_per_m2": -4.84, "asymmetry": 0.03, "Vzz_axis": "along c (towards a neighbouring Sb)", "contact_hyperfine_field_T": null}}, "mean_isomer_shift_mm_per_s": -0.33}, "ground_state": {"method": "r²SCAN", "program": "dft", "energy_above_hull_meV_per_atom": 6, "magnetic_order": "antiferromagnetic", "kind_of_order_is_decided_in_this_method": false}, "notes_on_the_results": {"notes": ["The parameters are for atoms at rest. Velocities are for the γ ray of 73 keV. The splitting has the sign of eQVzz, for the ground level's tabulated quadrupole moment Q of +751 mb (Stone, IAEA, INDC(NDS)-0833, 2021). A site's number counts its element's sites in the structure's order.", "At Ir1 the calculation gives a contact hyperfine field of size 41.4 T.", "At Ir2, a coarser mesh of k-points changes the quadrupole splitting by 0.06 mm/s.", "At Ir2 the calculation gives a contact hyperfine field of size 0.2 T.", "By Löwdin's projections in the DFT code, Ir1's d orbitals hold 8.21 electrons, and dxy + dx²−y² − (dxz + dyz)/2 − dz² is −0.15, with z along the axis of Vzz; Ir2's d orbitals hold 8.24 electrons, and dxy + dx²−y² − (dxz + dyz)/2 − dz² is −0.12, with z along the axis of Vzz. These counts move charge from anions to cations, so they compare only between sites with like neighbours, and to about 0.03 electron. A positive imbalance makes Vzz more positive, but uneven p orbitals, which aren't counted, often outweigh it.", "The isomer shift is against Ir metal, from the density at the nucleus by a straight line that is fitted to the measured shifts of 7 sites. So few sites make the known error itself unsure, and five of them are complex ions, which we calculated in salts of our own choice.", "The remaining notes are on the crystal's structure and ground state.", "The magnetic order is undecided, since the lowest states are too close to rank with confidence. DFT often gives a metal weak moments that the real one lacks, so this one's may not be real."]}, "run_times": {"this_property": ["r²SCAN single point with electric field gradients (20 atoms, 484 k-points, spin-polarised): 2.6 min on 16 vCPUs (Intel Xeon).", "r²SCAN single point with electric field gradients on a coarser k-mesh as a check (20 atoms, 256 k-points, spin-polarised): 92 s on 16 vCPUs (Intel Xeon).", "r²SCAN single point (20 atoms, 256 k-points, spin-polarised): 99 s on 16 vCPUs (AMD EPYC).", "Together these used 92 vCPU-minutes."]}}